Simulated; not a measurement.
{"formula": "Zr3MnFe8", "space_group": "R3m", "property": "magnetic ground state among collinear orders", "method": {"name": "r²SCAN", "program": "dft", "known_error": "On metals of V to Ni other than oxides and halides in our tests, it told rightly whether a magnet has a net moment or is an antiferromagnet in 82 of 96, made strong magnets' net moments 14% too large on average, and gave moments to 13 of 22 that have no magnetic order. Its competing phases and elements may have used any of our builds. Put on one zero, their energies agreed within 0.13 meV per atom in nine of ten, but about one magnetic run in fifty ended in another state."}, "notes": ["The moments are spins alone, and a site's is that within a sphere whose radius is about 0.4 of its atom's shortest bond.", "A label such as Zr1 counts that element's sites, in the structure's order.", "Moments that are too large can reverse the polarisation's sign, as they do in iron.", "In our tests r²SCAN made most magnetic metals' net moments too large, a few by over half. A weak moment can be several times too large, and even a large one may not be real."], "caution": "Some of these results are doubtful; see the notes after them.", "structure": {"cell": {"a": 4.955, "c": 24.301}, "sites": [["Zr", "3a", 0, 0, 0], ["Zr", "3a", 0, 0, 0.1284], ["Zr", "3a", 0, 0, 0.5081], ["Mn", "3a", 0, 0, 0.6291], ["Fe", "3a", 0, 0, 0.3156], ["Fe", "3a", 0, 0, 0.8159], ["Fe", "9b", 0.1675, 0.8325, 0.3983], ["Fe", "9b", 0.1672, 0.8328, 0.9]], "relaxed_in": "r²SCAN", "starting_structure": "a calculated one, made by putting other elements into a structure from the Materials Project or the Crystallography Open Database and relaxing it with the learned potential PET-OMat"}, "values": {"magnetic_order": "ferrimagnetic", "kind_of_order_is_decided_in_this_method": true, "net_moment_μB_per_formula_unit": 18.86, "magnetisation_T": 1.28, "site_moments_μB": {"Zr1": -0.71, "Zr2": -0.79, "Zr3": -0.68, "Mn": 3.71, "Fe1": 2.58, "Fe2": 2.52, "Fe3": 2.52, "Fe4": 2.48}, "spin_polarisation_at_fermi_level_percent": -11, "list_of_orders": [{"order": "parallel spins on Mn, Fe1, Fe2, Fe3 and Fe4 with Zr1, Zr2 and Zr3 opposed", "energy_meV_per_magnetic_atom": 0}, {"order": "spins opposed in none of the Fe1–Fe4 pairs at 2.46 Å, none of the Fe1–Fe3 pairs at 2.47 Å, none of the Fe2–Fe3 pairs at 2.49 Å, all of the Fe2–Fe4 pairs at 2.50 Å and none of the Fe3–Mn pairs at 2.87 Å", "energy_meV_per_magnetic_atom": 80}, {"order": "spins opposed in all of the Fe1–Fe4 pairs at 2.46 Å, none of the Fe1–Fe3 pairs at 2.47 Å, none of the Fe2–Fe3 pairs at 2.49 Å, none of the Fe2–Fe4 pairs at 2.50 Å and none of the Fe3–Mn pairs at 2.87 Å", "energy_meV_per_magnetic_atom": 85}, {"order": "Fe opposed to Mn (spins opposed in none of the Fe1–Fe4 pairs at 2.46 Å, none of the Fe1–Fe3 pairs at 2.47 Å, none of the Fe2–Fe3 pairs at 2.49 Å, none of the Fe2–Fe4 pairs at 2.50 Å and all of the Fe3–Mn pairs at 2.87 Å)", "energy_meV_per_magnetic_atom": 113}]}, "ground_state": {"method": "r²SCAN", "program": "dft", "energy_above_hull_meV_per_atom": 0}, "notes_on_the_results": {"notes": ["By their coarse meshes of k-points, the list's energies can be several meV off.", "The polarisation is averaged over about 0.1 eV, and is negative since it favours the minority spin.", "This is the lowest state found from 33 collinear starts. The list's distances and energies, per Mn or Fe atom, are from rougher runs with fewer k-points, on the structure relaxed from parallel spins. With the two compared states relaxed and with the full k-points, the best other state whose large spins aren't parallel lies 78 meV per Mn or Fe atom higher. The list leaves out further states, from +89 up."]}}